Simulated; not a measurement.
{"formula": "Zr2O", "space_group": "P4_2/mnm", "property": "plasma frequency and Fermi velocity", "method": {"name": "r²SCAN", "program": "The DFT code and BoltzTraP2 26.3.1", "known_error": "In our tests on 28 metals, its plasma frequencies missed the measured ones by 13% in the median and were mostly too high, most of all in the magnets Fe and FeSn, at 1.7 and 2.6 times the measured."}, "notes": ["BoltzTraP2 interpolated the bands from 490 irreducible k-points. The sums over the Fermi surface are at 300 K, without spin–orbit coupling. The plasma frequency is Drude's, unscreened. All electrons are taken to have one mean free path λ, which isn't calculated. Correlations that make electrons heavier are left out."], "values": {"plasma_frequency_eV": 3.95, "rms_fermi_velocity_1e5_m_per_s": 4.61, "resistivity_times_mean_free_path_1e-16_ohm_m2": 14.9, "lowest_plasma_frequency_eV": 3.94, "highest_plasma_frequency_eV": 3.98, "resistivity_times_mean_free_path_along_best_axis_1e-16_ohm_m2": 14.4, "resistivity_times_mean_free_path_along_worst_axis_1e-16_ohm_m2": 15.1}, "structure": {"cell": {"a": 5.406, "c": 3.29}, "sites": [["Zr", "4f", 0.2889, 0.2889, 0], ["O", "2a", 0, 0, 0]], "relaxed_in": "r²SCAN", "starting_structure": "a calculated one from the Alexandria database"}, "ground_state": {"method": "r²SCAN", "program": "dft", "energy_above_hull_meV_per_atom": 58, "magnetic_order": "none"}, "notes_on_the_results": {"notes": ["The plasma frequency is 3.94 eV in the ab plane and 3.98 along c, with a root mean square of 3.95. On their own k-mesh, these sums have 0.45 states per eV and atom at the Fermi level.", "The resistivity times λ is 15.1 × 10⁻¹⁶ Ω m² in the ab plane and 14.4 along c, with a harmonic mean of 14.9.", "The remaining notes are on the crystal's structure and ground state.", "The crystal lies 58 meV per atom above another structure of this formula, one from OQMD in space group P-31m."]}, "run_times": {"this_property": ["r²SCAN single point with band energies, 4 runs (6 atoms, 448 k-points): from 9 s (bands at 90 k-points) to 15 s (bands at 320 k-points) on 4 vCPUs (AMD EPYC), summing to 50 s.", "r²SCAN single point with band energies (6 atoms, 448 k-points, bands at 490 k-points): 6 s on 16 vCPUs (AMD EPYC).", "BoltzTraP2, band interpolation and Boltzmann transport, 3 runs (6 atoms, 4 bands): from 4 s (90 irreducible k-points) to 5 s (490 irreducible k-points) on 4 vCPUs (AMD EPYC), summing to 14 s.", "Together these used 5.9 vCPU-minutes."]}}